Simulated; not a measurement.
{"material": "BaPt2", "space_group": "Fd-3m (227)", "method": "Plane-wave PAW DFT in our DFT code, on a perfect, fully ordered crystal, which may really be disordered, or stable only at another pressure or temperature. The main method, r²SCAN, relaxed it at 0 K within its space group, and searched its primitive cell for a lower electronic or magnetic state. Its Fermi surface is in r²SCAN, PBEsol, LAK (the meta-GGA of Lebeda, Aschebrock and Kümmel), HSE06 and r²SCAN with spin–orbit coupling, all from that structure and any moments, with no further search. Spin–orbit coupling is left out unless it's named. The interpolated bands were cut into sheets at a row of energies, for a thermal mean at 295 K, and Chambers's formula was summed over the electrons' semiclassical orbits on them, without magnetic breakdown. Except in any section on phonons, the scattering isn't calculated. Every state is assumed to have either the same mean free path λ or the same relaxation time, whose size then cancels from the weak-field Hall coefficient. In HSE06 the sheets are the program's coarser ones, since the run with the usual ones failed. The Hall tensors for assumed scattering in HSE06, at 295 K, and any bands' parts of them, come instead from further runs, in which our own code summed the weak-field limit of Chambers's formula over the sheets' triangles, with no orbits. Those sheets were cut at the usual accuracy, though in HSE06 without the program's optional refinement.", "definitions": "The Hall tensor R is that of E = (R B) × J, and is negative for electrons. Its mean is a third of its trace. The Hall density is 1/|eR|, from that mean, and counts the carriers only for a single round pocket. ρλ is the resistivity times an equal path, and its mean is that of the mean conductivity. The Hall mobility is the size of the mean R over the mean resistivity, so in an anisotropic metal it mixes directions. It's left out where the anisotropy is extreme, or puts it above the mobility for every choice of axes. The ballistic conductance is per area of the named plane. x lies along a, y in the plane of a and b, and z at right angles to both.", "tests": "Our tests, as shares of a Hall tensor's largest component (or of 0.5e-10 m³/C, if that is more), for assumed scattering: in the main method, finer meshes and sheets moved about 4,000 metals' tensors at 0 K by a median 0.3%, about one in 100 by over 10%, and the worst by 56%. Our own sum over the triangles stands in for the orbits where the usual sheets failed, where ρλ differs over tenfold between directions, or where the tensors at 0 and 295 K lie very far apart. In PBEsol, VASP with BoltzTraP2 repeated 131 cells of up to 8 atoms within a median 2.5% for equal paths and 5% for equal times, though a tenth were over about 20% off, and the worst 73%. The finer settings moved the mean transverse magnetoresistance at 100 T nm by a median 0.3% of itself and up to 20%, where it's over 0.001%. HSE06's k-mesh is twice as coarse as the others', and neither it nor the phonons' meshes were tested.", "lab_check": "Our Hall coefficients missed their lab check, which was fixed beforehand for equal paths. In 15 nonmagnetic compounds at room temperature, two of them silicides and none an aluminide, the main method's differed from the measured ones by a median 59%, with one sign wrong, and 5 of 14 elements' signs were wrong too. For equal times the compounds' differed by 57%, with no sign wrong. With the phonons' own scattering they differed by 39%, with no sign wrong, in the 14 that gave a value. Most of the measurements are of films or were read off figures, and three doubtful ones were left out. Other studies of three of our worst misses, which we looked for only afterwards, differ from those used by up to tenfold and lie nearer to ours, so these figures may overstate our errors up to twofold.", "series": ["The Ba–Pt system: Hall coefficients", "Crystals in Fd-3m with 4 Pt and 2 X in the primitive cell: Hall coefficients", "Crystals in Fd-3m with 2 Ba and 4 X in the primitive cell: Hall coefficients"], "doubts": ["Some of these results are doubtful; see the notes after them."], "with_the_phonons'_scattering": "Its phonons weren't calculated, so its stability is unchecked too.", "Hall_coefficient_at_295_K_for_assumed_scattering_1e-10_m3_C": {"r²SCAN": {"equal_mean_free_paths": -4.3, "equal_relaxation_times": 2.17}, "PBEsol": {"equal_mean_free_paths": -4.06, "equal_relaxation_times": 1.27}, "LAK": {"equal_mean_free_paths": -4.28, "equal_relaxation_times": 3.55}, "HSE06": {"equal_mean_free_paths": -3.7, "equal_relaxation_times": 7.98}, "r²SCAN with spin–orbit coupling": {"equal_mean_free_paths": -4.49, "equal_relaxation_times": 2.53}}, "its_mean_for_equal_paths": {"sign": "All 5 methods with a value have it negative, though they share that assumption.", "range_across_methods_1e-10_m3_C": 0.79, "as_percent_of_their_mean_size": 19.0, "equal_times_give_the_opposite_sign_in": ["r²SCAN", "PBEsol", "LAK", "HSE06", "r²SCAN with spin–orbit coupling"]}, "by_band_in_r²SCAN_for_equal_paths": {"about": "The bands near the Fermi level, upwards in energy, but for those with next to no part. Two that a screw axis sticks together on a face of the zone count as one.", "bands": [{"percent_of_the_conductivity": 3.8, "part_of_the_mean_Hall_coefficient_1e-10_m3_C": 0.886}, {"percent_of_the_conductivity": 42.8, "part_of_the_mean_Hall_coefficient_1e-10_m3_C": 5.16}, {"percent_of_the_conductivity": 53.4, "part_of_the_mean_Hall_coefficient_1e-10_m3_C": -10.3}]}, "magnetoresistance": {"about": "The rise of the resistivity in a field, in % and to no finer than 0.001, for equal paths. It depends only on the field times the path. A mean is over fields and currents along x, y and z. These values have no lab check.", "transverse_mean": {"r²SCAN": {"100 T nm": 1.5, "1000 T nm": 80.0}, "PBEsol": {"100 T nm": 1.2, "1000 T nm": 67.0}, "LAK": {"100 T nm": 1.9, "1000 T nm": 94.0}, "HSE06": {"100 T nm": 2.6, "1000 T nm": 130.0}, "r²SCAN with spin–orbit coupling": {"100 T nm": 1.1, "1000 T nm": 77.0}}, "longitudinal_mean": {"r²SCAN": {"100 T nm": 0.59, "1000 T nm": 20.0}, "PBEsol": {"100 T nm": 0.48, "1000 T nm": 16.0}, "LAK": {"100 T nm": 0.79, "1000 T nm": 24.0}, "HSE06": {"100 T nm": 1.2, "1000 T nm": 33.0}, "r²SCAN with spin–orbit coupling": {"100 T nm": 0.44, "1000 T nm": 19.0}}}, "Fermi_surface": {"r²SCAN": {"rho_lambda_1e-16_ohm_m2": 20.4, "mean_speed_1e5_m_s": 4.74, "ballistic_conductance_1e15_S_m2": {"(001)": 0.368, "(110)": 0.369, "(111)": 0.364}}, "PBEsol": {"rho_lambda_1e-16_ohm_m2": 17.6, "mean_speed_1e5_m_s": 4.63, "ballistic_conductance_1e15_S_m2": {"(001)": 0.424, "(110)": 0.427, "(111)": 0.423}}, "LAK": {"rho_lambda_1e-16_ohm_m2": 22.9, "mean_speed_1e5_m_s": 4.62, "ballistic_conductance_1e15_S_m2": {"(001)": 0.328, "(110)": 0.328, "(111)": 0.322}}, "HSE06": {"rho_lambda_1e-16_ohm_m2": 29.5, "mean_speed_1e5_m_s": 4.54, "ballistic_conductance_1e15_S_m2": {"(001)": 0.255, "(110)": 0.255, "(111)": 0.25}}, "r²SCAN with spin–orbit coupling": {"rho_lambda_1e-16_ohm_m2": 20.4, "mean_speed_1e5_m_s": 4.52, "ballistic_conductance_1e15_S_m2": {"(001)": 0.368, "(110)": 0.369, "(111)": 0.363}}}, "at_0_K": {"Hall_coefficient_1e-10_m3_C": {"r²SCAN": {"equal_mean_free_paths": -4.39, "equal_relaxation_times": 1.96}}, "largest_change_of_a_component_with_finer_meshes_and_sheets_in_r²SCAN": {"equal_mean_free_paths": {"1e-10_m3_C": 0.007, "percent_of_the_largest_component": 0.2}, "equal_relaxation_times": {"1e-10_m3_C": 0.007, "percent_of_the_largest_component": 0.3}}}, "copper_calculated_likewise": {"Hall_coefficient_at_295_K_1e-10_m3_C": {"with_the_phonons'_scattering": {"r²SCAN": -0.399, "PBEsol": -0.389, "RPBE": -0.477}, "equal_mean_free_paths": {"r²SCAN": -0.357, "PBEsol": -0.358, "LAK": -0.35, "HSE06": -0.375}, "equal_relaxation_times": {"r²SCAN": -0.452, "PBEsol": -0.453, "LAK": -0.444, "HSE06": -0.472}}, "transverse_magnetoresistance_at_100_T_nm_percent": {"r²SCAN": 0.027, "PBEsol": 0.027, "LAK": 0.027, "HSE06": 0.028}}, "structure_in_r²SCAN": {"conventional_cell": {"lengths_A": [7.9906, 7.9906, 7.9906], "angles_deg": [90.0, 90.0, 90.0]}, "primitive_vectors_A": [[0.0, 3.9953, 3.9953], [3.9953, 0.0, 3.9953], [3.9953, 3.9953, 0.0]], "fractional_sites": [["Ba", 0.75, 0.75, 0.75], ["Ba", 0.5, 0.5, 0.5], ["Pt", 0.125, 0.125, 0.125], ["Pt", 0.125, 0.125, 0.625], ["Pt", 0.125, 0.625, 0.125], ["Pt", 0.625, 0.125, 0.125]]}, "notes_on_the_results": {"doubts": ["The mean Hall coefficient's sign depends on the scattering: r²SCAN's for equal paths is the opposite of that for equal times, and so may be wrong."]}, "run_times": ["r²SCAN relaxation of the crystal, with a search for lower electronic states, in our DFT code (6 atoms): 60 s on 32 vCPUs (Intel Xeon).", "r²SCAN Fermi sheets at 295 K, with their orbits in a magnetic field, in our DFT code (6 atoms): 584 s on 16 vCPUs (Intel Xeon).", "r²SCAN Fermi sheets at 0 K, with their orbits in a magnetic field, in our DFT code, 2 runs (6 atoms): 21 to 68 s each on 16 vCPUs (Intel Xeon).", "PBEsol Fermi sheets at 295 K, with their orbits in a magnetic field, in our DFT code (6 atoms): 103 s on 16 vCPUs (Intel Xeon).", "LAK Fermi sheets at 295 K, with their orbits in a magnetic field, in our DFT code (6 atoms): 295 s on 16 vCPUs (AMD EPYC 9755).", "HSE06 Fermi sheets at 295 K, with their orbits in a magnetic field, in our DFT code, in which at least one calculation stopped for want of memory: 94 s on 16 vCPUs (AMD EPYC).", "HSE06 Fermi sheets at 295 K, with their orbits in a magnetic field, in our DFT code (6 atoms): 33 s on 16 vCPUs (Intel Xeon).", "r²SCAN with spin–orbit coupling Fermi sheets at 295 K, with their orbits in a magnetic field, in our DFT code (6 atoms): 87 s on 16 vCPUs (AMD EPYC).", "HSE06 Fermi sheets at 295 K, for the sum over their triangles, in our DFT code (6 atoms): 75 s on 16 vCPUs (Intel Xeon)."]}